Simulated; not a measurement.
{"formula": "TlLuTe2", "space_group": "R-3m", "property": "point defect", "of": {"defect": "Fe on Lu's site"}, "method": {"name": "r²SCAN+rVV10 supercell at one k-point, searched from several starting structures in PBEsol, corrected for its size, and set against HSE06's band edges", "program": "VASP 6.6.1, with our DFT code for the band edges and the permittivity, and pydefect 0.10.1 for the correction", "known_error": "Twenty-nine levels of Ti to Cu, nearly all in tetrahedral semiconductors, were 0.2 eV from measured ones on average, but both in gaps of over 3.5 eV were 0.8 too high; formation energies were 0.5 eV off for Schottky and Frenkel pairs, nearly all in halides, and a like calculation of neutral oxygen vacancies was 0.8 eV off."}, "notes": ["Charges from +3 to −3 were calculated, in a supercell of 48 atoms whose images lie 12.1 Å apart. There, at one mean-value k-point, away from Γ, VASP relaxed 37 defect structures with PBEsol, and then, with r²SCAN+rVV10, the best at each charge that the defect held. A relaxation stops, often at its first step in the second functional, once it is predicted to gain under 4 meV more in the first or 8 meV in the second, and that gain is counted. One that runs out of steps may have up to 50 meV left. The size correction (after Kumagai and Oba) uses a static permittivity of 19 to 23 by axis.", "Where Fe has a partly filled d or f shell, its levels are less sure, since r²SCAN misplaces such a shell.", "The remaining notes are on the crystal's structure and ground state.", "Without spin–orbit coupling, a narrow gap in r²SCAN+rVV10 of a compound of Sb, Te, Hg or Tl can be too wide as well as too narrow.", "With spin–orbit coupling a gap in r²SCAN+rVV10 is usually too narrow, so it needn't be nearer the real one than the gap without."], "caution": "Some of these results are doubtful; see the notes after them.", "structure": {"cell": {"a": 4.336, "c": 24.289}, "sites": [["Tl", "3a", 0, 0, 0], ["Lu", "3b", 0, 0, 0.5], ["Te", "6c", 0, 0, 0.2369]], "relaxed_in": "r²SCAN+rVV10", "starting_structure": "a calculated one from the Materials Project"}, "values": {"host_band_gap_eV": 0.96, "stable_charges": [0, -1, -2], "further_charges_may_be_stable": true, "transition_levels": [{"charges": "0/-1", "above_valence_band_eV": null, "below_conduction_band_eV": null}, {"charges": "-1/-2", "above_valence_band_eV": 0.62, "below_conduction_band_eV": 0.34}], "formation_energy_with_fermi_level_at_valence_band_top_eV": {"0": null, "-1": 0.45, "-2": 1.07, "-3": 2.17}, "formation_energy_with_fermi_level_in_mid_gap_eV": -0.03, "growth_for_these_energies": {"favours_the_defect": "most", "chemical_potentials_from_elements_at_0_K_eV": {"Fe": -0.1, "Lu": -3.94}, "in_equilibrium_with": ["solid Tl₉LuTe₆ (structure by analogy)", "solid FeTe₂ from the Materials Project", "solid FeTe from the Materials Project"]}, "unpaired_electrons": {"-1": 4, "-2": 3}, "capture_of_a_carrier": {"charge_before": -2, "captures": "hole", "zero_phonon_line_eV": 0.62, "relaxation_energy_eV": 0.87, "mean_phonon_energy_meV": null, "huang_rhys_factor": null, "classical_barrier_to_nonradiative_capture_eV": null, "emission_peak_if_radiative_eV": null, "emission_width_at_300_K_eV": null}}, "ground_state": {"method": "r²SCAN+rVV10", "program": "our DFT code", "energy_above_hull_meV_per_atom": 0, "magnetic_order": "none"}, "notes_on_the_results": {"notes": ["Aligned by the mean electrostatic potential, HSE06's valence-band top lies 0.07 eV below r²SCAN+rVV10's, and its conduction-band bottom 0.16 eV above r²SCAN+rVV10's, whose gap is 0.73 eV with the supercell's settings. These values leave out spin–orbit coupling, which narrows the ground state's gap by 0.14 eV. Unless it is said below, a deep level stays put while those edges move, so its depth changes by that edge's shift.", "The level (0/−1) isn't given: a further hole may well be held like the one before it, but this method can't show how deeply. It isn't known whether the defect can turn positive.", "At a charge of −1, with four unpaired electrons and 93% of the atoms' spin on one Fe, it has 6 Te at 2.90 to 2.93 Å, where Lu had 6 Te at 3.03 Å. At a charge of −2, with three unpaired electrons and 94% of the atoms' spin on one Fe, it has 4 Te at 2.61 to 2.79 Å and 2 Lu at 2.91 Å, where Lu had 6 Te at 3.03 Å (of which 3 Te are now 4.83 to 4.89 Å away), and lies 2.4 Å off the site.", "At a charge of −2 the defect can capture a hole from the valence-band top, which frees 0.62 eV. The atoms then rearrange, by 20.0 amu^½ Å in mass-weighted distance, and give 0.87 eV to phonons, which is more than that, so it gives off no light. Of that relaxation, 0.09 eV is the correction for the cell's size, mostly for the ions' polarisation beyond it. The motion and its forces are only those within the cell. An atom moves by 1.5 Å or more, so that distance is too long if a like site lies nearer. By the forces that set off that motion, the phonons' mean energy is 5 meV, and so the Huang–Rhys factor is 180. The two states' parabolas cross 0.02 eV up, which is the classical barrier to capture without light. Any error in HSE06's gap passes into these energies. One pair of parabolas doesn't describe so long a move, so the phonons' energy, the Huang–Rhys factor and the barrier can't be trusted. This isn't the light of a transition within Fe's own d or f shells, which wasn't calculated. In our tests in GaN, this method's emission peaks were 0.15 to 0.9 eV too low.", "These further numbers aren't settled. By r²SCAN+rVV10's own states, at +3, +2, +1, 0, −1, −2 and −3, (0/−1) lies 0.39 eV inside the valence band.", "These numbers aren't settled, and are only for information. With the Fermi level at the valence-band top, the formation energy came out at 0.44 eV or less at a charge of 0. A bound isn't a run's energy, but that of the next charge with a weakly bound carrier added.", "With the Fermi level less than 0.51 eV below the conduction-band bottom its energy is below zero, so it would form until it had pushed the Fermi level back.", "At a charge of −2 it has moved so far that it is really an interstitial beside a vacancy. Only the nearest neighbours are listed, so longer bonds may be left out."]}, "run_times": {"this_property": ["Our DFT code, r²SCAN single point, 2 runs (4 atoms): 6 s (81 k-points) and 7 s (338 k-points) on 4 vCPUs.", "Our DFT code, r²SCAN single point with band energies, 2 runs (4 atoms, 196 k-points): 7 s (bands at 14 k-points) and 10 s (bands at 99 k-points) on 4 vCPUs.", "Our DFT code, HSE06 single point with band energies (4 atoms, 108 k-points, bands at 3 k-points): 43 s on 16 vCPUs (Intel Xeon).", "Our DFT code, r²SCAN single point with band energies (4 atoms, 196 k-points, bands at 4 k-points): 11 s on 4 vCPUs (Intel Xeon).", "Our DFT code, r²SCAN DFPT Γ-point phonons, permittivity and Born charges with their ground state (4 atoms, 108 k-points, 256-point k-mesh for the density and further k-points of its own for the field's response): 3.2 min on 4 vCPUs (Intel Xeon).", "pydefect, finite-size charge corrections, 43 runs: 1 to 3 s each on 4 vCPUs, summing to 1.7 min.", "Its runs, timed or not, include those on the perfect crystal, and any on an element, but not those behind its hull of competing phases."]}}